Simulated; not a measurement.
{"formula": "BaSbP", "space_group": "P2_1/m", "property": "relaxed structure and formation energy", "method": {"name": "r²SCAN+rVV10", "program": "dft"}, "notes": ["A learned potential took the relaxation's first steps, and DFT finished it. No distortion of lower symmetry was looked for, except any that an order of spins or orbitals brings, so the crystal may be unstable against one.", "The values with spin–orbit coupling rest on a further run, with no atom moved. All the others leave it out.", "The hull is built from a list of measured and predicted phases of these elements, in the same method. Most of those were relaxed by a learned potential and then loosely by DFT, which in a few left the potential's cell as it was.", "The states at the Fermi level are averaged over about 0.1 eV.", "The formation energy is relative to bcc Ba, rhombohedral Sb and black P (measured enthalpies usually start from red P or else from white P, which lies higher)."], "values": {"formation_energy_eV_per_atom": -0.928, "energy_above_hull_meV_per_atom": 37, "cohesive_energy_eV_per_atom": 3.78, "band_gap_eV": 0.0, "states_at_fermi_level_per_eV_per_atom": 0.31, "unenhanced_sommerfeld_coefficient_mJ_per_K2_per_mol_of_atoms": 0.72, "density_g_per_cm3": 5.26, "volume_Å3_per_atom": 30.5, "magnetic_order": "none", "formation_energy_with_spin_orbit_eV_per_atom": -0.93, "band_gap_with_spin_orbit_eV": 0.0, "states_at_fermi_level_with_spin_orbit_per_eV_per_atom": 0.3, "dimensions_of_bonding": 3, "is_polar": false, "nearest_neighbours_Å": {"P–P": 2.34, "Sb–Sb": 2.87, "Ba–P": 3.32}, "neighbours": {"Ba": "6 P (2 at 3.32, 2 at 3.36 and 2 at 3.37 Å) and 4 Sb (1 at 3.62, 1 at 3.67 and 2 at 3.71 Å)", "Sb": "4 Sb (2 at 2.87 and 2 at 3.29 Å, the nearest two 93° apart) and 4 Ba (1 at 3.62, 1 at 3.67 and 2 at 3.71 Å)", "P": "2 P at 2.34 Å (126° apart) and 6 Ba (2 at 3.32, 2 at 3.36 and 2 at 3.37 Å)"}, "lowest_mixture_of_other_formulas": [{"formula": "Ba2Sb3", "space_group": "P2_1/c", "share_of_atoms": 0.556, "formation_energy_eV_per_atom": -1.057, "structure_is_from": "the Materials Project"}, {"formula": "BaP3", "space_group": "C2/m", "share_of_atoms": 0.444, "formation_energy_eV_per_atom": -0.849, "structure_is_from": "the Materials Project"}], "energy_above_that_mixture_meV_per_atom": 37}, "structure": {"cell": {"a": 4.502, "b": 4.171, "c": 9.958, "beta": 101.8}, "sites": [["Ba", "2e", 0.0896, 0.25, 0.196], ["Sb", "2e", 0.7136, 0.25, 0.49], ["P", "2e", 0.4766, 0.25, 0.9457]], "relaxed_in": "r²SCAN+rVV10", "before_relaxation": {"source": "a calculated one, made by putting other elements into a structure from the Materials Project or the Crystallography Open Database and relaxing it with the learned potential PET-OMat", "space_group": "P2_1/m", "cell": {"a": 4.475, "b": 4.305, "c": 10.115, "beta": 102.33}, "sites": [["Ba", "2e", 0.0952, 0.25, 0.1974], ["Sb", "2e", 0.7239, 0.25, 0.4978], ["P", "2e", 0.4771, 0.25, 0.9528]]}}, "notes_on_the_results": {"notes": ["Through its 6 P, Ba shares faces with 4 Ba, edges with 6 Ba, and corners with 4 Ba (Ba–P–Ba 132°). That count leaves out Sb.", "Another structure of this formula, one from Alexandria in space group Cmcm, lies 7 meV per atom above the crystal.", "No moments survive from a start with parallel spins."], "on_the_method": {"known_error": "On compounds with a large volume per atom in our tests, it missed measured formation enthalpies by 0.06 eV per atom and volumes by 1.7% on average. Its competing phases and elements may have used any of our builds. Put on one zero, their energies agreed within 0.13 meV per atom in nine of ten, but about one magnetic run in fifty ended in another state."}}, "run_times": {"relaxation_and_ground_state": ["r²SCAN+rVV10 single point, 2 runs (6 atoms): 10 s (180 k-points, light settings) and 12 s (48 k-points, spin-polarised) on 4 vCPUs (AMD EPYC).", "r²SCAN+rVV10 single point, 2 runs (6 atoms): 6 s (180 k-points, spin-polarised, light settings) and 9 s (480 k-points) on 16 vCPUs (AMD EPYC).", "r²SCAN+rVV10 relaxation, 2 runs (6 atoms): 16 s (210 k-points, 11 steps) and 18 s (480 k-points, 8 steps) on 16 vCPUs (AMD EPYC).", "r²SCAN+rVV10 single point with band energies (6 atoms, 252 k-points, bands at 358 k-points): 11 s on 16 vCPUs (AMD EPYC).", "r²SCAN+rVV10 single point with density of states (6 atoms, 96 k-points, 768-point k-mesh for the density of states): 11 s on 16 vCPUs (AMD EPYC).", "r²SCAN+rVV10+SOC single point with density of states (6 atoms, 96 k-points, 768-point k-mesh for the density of states): 22 s on 16 vCPUs (AMD EPYC).", "Together these used 26 vCPU-minutes."]}}